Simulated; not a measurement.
{"formula": "AgInZrS4", "space_group": "Imma", "property": "electric field gradients and quadrupole couplings", "method": {"name": "r²SCAN", "program": "dft", "known_error": "In our tests on 74 crystals, 83 quadrupole couplings of various elements lay typically 10% from the measured ones, and within 25% four times in five, though small ones can be far off."}, "notes": ["The gradients are for atoms at rest. Vzz is the tensor's principal value of largest size. A coupling is the size of eQVzz/h, for the isotope's tabulated quadrupole moment Q (Stone, IAEA, INDC(NDS)-0833, 2021). A site's number counts its element's sites in the structure's order.", "Spin–orbit coupling is left out, which can move the gradients at and beside In. In our tests it moved some heavy elements' by next to nothing, and Bi's in Bi₂Se₃ by over half.", "The remaining notes are on the crystal's structure and ground state.", "r²SCAN puts Cu's and Ag's filled d levels too high, so such a compound's gap is typically 0.6 to 1.1 eV too narrow, and can close."], "caution": "Some of these results are doubtful; see the notes after them.", "values": {"sites": {"Ag": {"Vzz_1e21_V_per_m2": 1.53, "asymmetry": 0.49}, "In": {"Vzz_1e21_V_per_m2": 9.08, "asymmetry": 0.32, "Vzz_axis": "along c (towards a neighbouring S)", "isotope": "115In", "quadrupole_coupling_size_MHz": 170, "highest_NQR_line_MHz": 28.0}, "Zr": {"Vzz_1e21_V_per_m2": 2.05, "asymmetry": 0.65, "isotope": "91Zr", "quadrupole_coupling_size_MHz": 8.73, "highest_NQR_line_MHz": 2.45}, "S1": {"Vzz_1e21_V_per_m2": 2.43, "asymmetry": 0.97, "isotope": "33S", "quadrupole_coupling_size_MHz": 4.08, "highest_NQR_line_MHz": 2.34}, "S2": {"Vzz_1e21_V_per_m2": -4.25, "asymmetry": 0.71, "isotope": "33S", "quadrupole_coupling_size_MHz": 7.14, "highest_NQR_line_MHz": 3.85}}}, "structure": {"cell": {"a": 7.541, "b": 7.606, "c": 11.089}, "sites": [["Ag", "4e", 0, 0.25, 0.621], ["In", "4a", 0, 0, 0], ["Zr", "4c", 0.25, 0.25, 0.25], ["S", "8h", 0, 0.0195, 0.2469], ["S", "8i", 0.2334, 0.25, 0.0151]], "relaxed_in": "r²SCAN", "starting_structure": "a calculated one from the Alexandria database"}, "ground_state": {"method": "r²SCAN", "program": "dft", "energy_above_hull_meV_per_atom": 17, "magnetic_order": "none"}, "notes_on_the_results": {"notes": ["By Löwdin's projections, In's p orbital along the axis of Vzz holds 0.49 electrons, and the two across it 0.52 each on average. These counts move charge from anions to cations, so they compare only between sites with like neighbours, and to about 0.03 electron. In our tests an imbalance of under 0.2 electron followed the gradient poorly.", "Where the asymmetry is near 1, Vzz's sign and axis say little."]}, "run_times": {"this_property": ["r²SCAN single point with electric field gradients (14 atoms, 5×5×5 k-mesh): 16 s on 4 vCPUs (AMD EPYC).", "r²SCAN single point (14 atoms, 5×5×5 k-mesh): 23 s on 4 vCPUs (AMD EPYC).", "Together these used 2.6 vCPU-minutes."]}}